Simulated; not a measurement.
{"formula": "Zn2In2O5", "space_group": "R3m", "property": "elastic stiffness", "method": {"name": "r²SCAN, from the stresses under strains of about 1% with the atoms relaxed, at 0 K", "program": "dft", "known_error": "In our tests of r²SCAN on semiconductors and insulators without moments, the bulk modulus was typically 6% from the measured one (167 crystals), and the shear modulus 4%, mostly too high (57)."}, "notes": ["The constants are the independent ones, in Voigt's notation, with x along a and y in the plane of a and b.", "The first three moduli are a polycrystal's, as Hill's means of Reuss's and Voigt's bounds, and they give the sound speeds and the Debye temperature. The hydrostatic bulk modulus is a single crystal's, in the limit of zero pressure. The minimum conductivity is Cahill's estimate of what vibrations alone would carry in the same solid fully disordered, at high temperature, and isn't the crystal's.", "An elastically stable crystal can still have unstable vibrations.", "The remaining notes are on the crystal's structure and ground state.", "The gap of an oxide of Zn, Cd, In or tetravalent Sn in r²SCAN is often half the real one."], "structure": {"cell": {"a": 3.433, "c": 34.108}, "sites": [["Zn", "3a", 0, 0, 0], ["Zn", "3a", 0, 0, 0.1592], ["In", "3a", 0, 0, 0.4132], ["In", "3a", 0, 0, 0.5793], ["O", "3a", 0, 0, 0.0805], ["O", "3a", 0, 0, 0.2165], ["O", "3a", 0, 0, 0.3495], ["O", "3a", 0, 0, 0.4772], ["O", "3a", 0, 0, 0.9429]], "relaxed_in": "r²SCAN", "starting_structure": "a calculated one from the Alexandria database"}, "values": {"bulk_modulus_GPa": 154, "shear_modulus_GPa": 47.7, "young_modulus_GPa": 130, "poisson_ratio": 0.36, "elastically_stable": true, "elastic_constants_GPa": {"C11": 235, "C12": 160, "C13": 95.8, "C33": 223, "C44": 47.4, "C14": 0.1}, "density_g_per_cm3": 6.3, "hydrostatic_bulk_modulus_GPa": 153, "bulk_modulus_bounds_GPa": [153, 155], "shear_modulus_bounds_GPa": [46.0, 49.3], "universal_anisotropy_index": 0.38, "bulk_over_shear_modulus": 3.23, "young_moduli_along_x_y_z_GPa": [121, 121, 177], "linear_compressibilities_along_x_y_z_per_TPa": [1.82, 1.82, 2.91], "longitudinal_sound_speed_km_per_s": 5.87, "transverse_sound_speed_km_per_s": 2.75, "mean_sound_speed_km_per_s": 3.1, "debye_temperature_K": 393, "minimum_lattice_thermal_conductivity_W_per_m_K": 1.2}, "ground_state": {"method": "r²SCAN", "program": "dft", "energy_above_hull_meV_per_atom": 94, "magnetic_order": "none"}, "run_times": {"this_property": ["r²SCAN relaxation in a fixed cell for the elastic constants, 5 runs (9 atoms, 169 k-points): from 8 s (3 steps) to 28 s (4 steps) on 4 vCPUs, summing to 1.8 min."]}}